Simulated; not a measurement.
{"material": "amorphous Si₃₁Te₆₉", "family": "selector and phase-change alloys", "design": {"base": "Te", "second": "Si", "second_percent": 31, "third": null, "third_percent": 0, "fourth": null, "fourth_percent": 0}, "nominal_atomic_percent": {"Si": 31.0, "Te": 69.0}, "method": "One cell of this glass, which learned potentials quenched from the melt and DFT then relaxed. One cell's values scatter about the glass's. The melts were cooled under a load, which was chosen to bring six trial glasses near their measured densities. So fast a quench leaves more disorder than a real glass has, and the composition may really crystallise or unmix. VASP then calculated the cells in r²SCAN+rVV10 at one k-point, without spin. A cell counts as relaxed if no force is over 0.15 eV/Å. A learned potential proposes how the ions follow a strain or a field, and directions in which it slides are pinned. That can leave one cell's modulus a fifth too high. The moduli are Voigt's averages, an upper bound. Neighbours are counted within 0.4 Å of the sum of their covalent radii but not across four-membered rings, and their means are over the atoms. The mean bond length averages each kind of bond's median. The formation energy is from the elements' crystals and molecules, whose runs had their own cutoff and k-meshes, with no correction. The electrons' responses are plain r²SCAN's. The spectrum is of independent electrons on a finer mesh, with the empty bands raised by HSE06's shift. Tauc's line is fitted where α is 100,000 to 400,000 per cm. The index is at 1550 nm, from that spectrum alone. The index leaves out the defects' absorption, below the Tauc gap or under 0.25 eV in r²SCAN. A nearly gapless cell's index can be a fifth from the others'.", "check_against_measurements": {"summary": "Against measurements on chalcogenide films and glasses, this method's mean error, and its root-mean-square error in a change, were: density 3% low and 4% (32 cases, and 1 with no value); Young's modulus 14% low and 20% (32 cases); index 7% high and 11% (18 cases); dielectric constant κ 4% high and 24% (8 cases, and 2 with no value); Tauc gap 22% low and 29% (27 cases). Over amorphous materials of all sorts, they were 1% high and 2% for 50 bond lengths, and 1% high and 13% for 53 coordination numbers. Between like materials the Tauc gap did no better than predicting no change. There were too few cases to judge dielectric constant κ. No formation energy or thermal conductivity was compared.", "properties": {"density": {"bar": "met", "least_change_taken_as_resolved": "10%"}, "Young's modulus": {"bar": "missed, with an error in a change of 20%, against a bar of 13% and 44% for predicting no change", "least_change_taken_as_resolved": "22%"}, "refractive index": {"bar": "missed, with an error in a change of 11%, against a bar of 3.5% and 22% for predicting no change", "least_change_taken_as_resolved": "13%"}, "mean bond length": {"bar": "missed, with an error in a change of 2.7% among films, against a bar of 2% and 22% for predicting no change", "least_change_taken_as_resolved": "4%"}, "mean coordination number": {"bar": "missed, with an error in a change of 13% (15% among films), against a bar of 10% and 69% for predicting no change", "least_change_taken_as_resolved": "17%"}}, "failed": {"Tauc gap, between like materials": "an error in a change of 29%, against a bar of 9% and 24% for predicting no change"}}, "atoms_in_the_cell": {"Si": 31, "Te": 69}, "density_g_per_cm3": 4.404, "youngs_modulus_gpa": 16.494, "mean_coordination": 2.7, "mean_bond_length_angstrom": 2.566, "formation_energy_ev_per_atom": 0.019, "static_dielectric_constant": 11.079, "refractive_index": 2.925, "tauc_gap_ev": 1.338, "bulk_modulus_gpa": 10.885, "shear_modulus_gpa": 6.611, "electronic_dielectric_constant": 8.229, "hse06_gap_between_levels_at_gamma_ev": 1.358, "failures": [], "structure_from_the_learned_potential": {"cubic_cell_side_angstrom": 15.324, "positions_angstrom": {"Si": [[4.305, 2.763, 11.74], [4.277, 1.014, 13.367], [9.687, 11.69, 13.101], [11.283, 13.395, 10.995], [5.48, 11.281, 2.178], [11.085, 14.092, 8.759], [6.696, 3.671, 14.13], [11.765, 5.34, 11.508], [3.341, 5.589, 14.013], [0.862, 6.332, 0.463], [6.335, 9.976, 11.568], [12.617, 2.927, 3.818], [13.398, 7.309, 13.395], [3.204, 13.639, 0.674], [14.932, 2.945, 7.352], [3.16, 10.32, 10.139], [11.577, 13.454, 1.096], [5.029, 10.782, 6.674], [9.539, 1.115, 2.458], [7.035, 2.124, 4.739], [4.268, 12.253, 3.952], [4.594, 11.59, 8.816], [12.373, 1.489, 10.623], [5.392, 7.593, 8.636], [1.057, 2.517, 4.307], [9.053, 3.383, 2.055], [4.773, 15.24, 9.683], [13.999, 10.416, 4.1], [1.147, 4.769, 4.956], [15.087, 12.022, 1.497], [11.684, 10.936, 6.817]], "Te": [[5.29, 5.177, 7.869], [11.255, 10.903, 11.28], [1.015, 11.623, 10.14], [11.609, 3.005, 12.517], [11.833, 8.5, 7.54], [10.902, 7.105, 13.109], [8.842, 3.055, 6.284], [14.314, 9.664, 13.342], [6.857, 11.825, 9.915], [3.47, 2.407, 3.509], [7.539, 0.005, 3.478], [13.924, 13.809, 0.173], [14.865, 9.326, 10.612], [14.786, 9.127, 6.068], [11.15, 0.941, 4.404], [11.116, 4.715, 2.774], [1.911, 11.498, 0.264], [3.252, 13.687, 8.406], [5.629, 1.749, 0.04], [5.33, 14.444, 12.037], [9.076, 4.065, 14.958], [1.291, 4.851, 7.465], [6.718, 8.939, 6.901], [3.225, 5.333, 3.666], [9.203, 14.027, 12.286], [7.647, 5.521, 6.43], [14.649, 6.171, 3.95], [8.399, 8.599, 1.983], [6.094, 12.854, 5.614], [10.316, 5.364, 9.4], [3.013, 4.897, 11.636], [5.603, 12.938, 0.249], [13.683, 6.133, 0.28], [9.661, 8.011, 9.318], [0.696, 0.956, 6.24], [6.093, 7.533, 2.976], [2.162, 0.139, 14.55], [10.607, 11.306, 0.138], [13.286, 14.736, 11.766], [7.78, 10.101, 13.627], [10.34, 0.208, 0.272], [1.948, 7.699, 13.991], [13.932, 9.773, 1.618], [13.109, 14.69, 7.501], [2.943, 10.556, 5.272], [5.021, 1.571, 6.163], [1.394, 7.616, 2.664], [10.244, 1.118, 9.289], [3.02, 14.31, 3.135], [4.022, 10.311, 12.484], [14.419, 2.777, 9.799], [6.766, 3.926, 2.95], [6.781, 0.545, 8.326], [15.267, 12.571, 3.953], [1.958, 4.094, 0.2], [13.97, 11.932, 7.248], [11.416, 10.419, 4.298], [7.721, 10.96, 3.329], [14.214, 6.008, 11.391], [12.949, 3.991, 6.097], [14.657, 2.193, 2.469], [3.186, 1.847, 9.713], [4.463, 9.085, 1.38], [6.543, 7.537, 10.883], [5.732, 5.95, 14.678], [6.817, 3.163, 11.651], [9.716, 12.41, 7.4], [2.914, 8.142, 8.859], [11.354, 13.267, 3.64]]}}, "structure_relaxed_by_dft": {"cubic_cell_side_angstrom": 15.393, "positions_angstrom": {"Si": [[4.406, 2.759, 11.824], [4.37, 1.014, 13.444], [9.759, 11.771, 13.177], [11.379, 13.461, 11.02], [5.473, 11.304, 2.122], [11.138, 14.138, 8.786], [6.788, 3.651, 14.231], [11.756, 5.389, 11.517], [3.382, 5.614, 14.079], [0.855, 6.424, 0.465], [6.401, 10.07, 11.604], [12.732, 2.867, 3.834], [13.445, 7.341, 13.473], [3.209, 13.711, 0.636], [14.983, 3.012, 7.395], [3.186, 10.381, 10.214], [11.578, 13.449, 1.1], [5.032, 10.839, 6.706], [9.611, 1.053, 2.476], [7.067, 2.112, 4.777], [4.318, 12.309, 3.92], [4.597, 11.641, 8.853], [12.382, 1.507, 10.6], [5.434, 7.685, 8.688], [1.088, 2.54, 4.416], [9.121, 3.32, 2.049], [4.831, 15.278, 9.709], [14.085, 10.451, 4.122], [1.112, 4.816, 4.997], [15.133, 12.111, 1.491], [11.804, 10.99, 6.874]], "Te": [[5.334, 5.265, 7.984], [11.393, 10.984, 11.42], [1.018, 11.667, 10.256], [11.594, 3.019, 12.49], [12.012, 8.594, 7.693], [10.942, 7.14, 13.17], [8.797, 3.141, 6.365], [14.434, 9.665, 13.488], [6.862, 11.932, 9.931], [3.481, 2.434, 3.626], [7.628, 15.36, 3.56], [13.903, 13.863, 0.162], [14.901, 9.408, 10.729], [14.901, 9.227, 6.129], [11.241, 0.9, 4.413], [11.212, 4.623, 2.782], [1.857, 11.624, 0.19], [3.237, 13.736, 8.496], [5.762, 1.686, 0.056], [5.348, 14.489, 12.068], [9.148, 4.125, 15.059], [1.25, 4.929, 7.52], [6.747, 9.005, 6.937], [3.152, 5.411, 3.652], [9.283, 14.096, 12.294], [7.564, 5.57, 6.324], [14.676, 6.214, 3.972], [8.305, 8.429, 2.048], [6.102, 12.883, 5.638], [10.296, 5.49, 9.43], [3.123, 4.908, 11.698], [5.568, 12.939, 0.156], [13.741, 6.178, 0.288], [9.697, 8.157, 9.315], [0.735, 1.001, 6.375], [5.916, 7.57, 3.09], [2.232, 0.17, 14.58], [10.658, 11.3, 0.138], [13.357, 14.862, 11.764], [7.815, 10.235, 13.687], [10.306, 0.11, 0.266], [1.975, 7.733, 14.014], [13.989, 9.859, 1.617], [13.137, 14.769, 7.502], [2.963, 10.64, 5.26], [5.005, 1.49, 6.135], [1.356, 7.681, 2.726], [10.205, 1.063, 9.355], [3.066, 14.357, 3.097], [4.093, 10.358, 12.548], [14.376, 2.902, 9.819], [6.84, 3.889, 2.941], [6.828, 0.402, 8.311], [15.256, 12.674, 3.968], [1.951, 4.17, 0.198], [14.115, 12.035, 7.205], [11.484, 10.453, 4.327], [7.739, 10.894, 3.21], [14.216, 6.076, 11.424], [13.009, 3.995, 6.089], [14.805, 2.152, 2.534], [3.295, 1.863, 9.784], [4.423, 9.108, 1.356], [6.639, 7.64, 10.904], [5.789, 5.913, 14.783], [6.936, 3.118, 11.764], [9.798, 12.448, 7.411], [2.952, 8.217, 8.894], [11.375, 13.271, 3.657]]}}, "run_times": ["melt and quench on a learned NEP in LAMMPS, and an anneal on PET-MAD-S 1.6, 6 runs (100 atoms): 1,077 to 1,405 s each on 4 vCPUs (AMD EPYC).", "r²SCAN+rVV10 relaxation in VASP, 6 runs (100 atoms): 522 to 2,433 s each on 16 vCPUs (AMD EPYC, Intel Xeon).", "r²SCAN response to a field in VASP, 4 runs (100 atoms): 2,387 to 3,857 s each on 16 vCPUs (AMD EPYC).", "r²SCAN+rVV10 force constants in VASP, 4 runs (100 atoms): 604 to 916 s each on 16 vCPUs (AMD EPYC, Intel Xeon).", "r²SCAN+rVV10 elastic constants in VASP, 6 runs (100 atoms): 833 to 2,033 s each on 16 vCPUs (AMD EPYC, Intel Xeon).", "HSE06 levels in VASP, 4 runs (100 atoms): 174 to 282 s each on 16 vCPUs (AMD EPYC, Intel Xeon).", "r²SCAN optical spectrum in VASP, 4 runs (100 atoms): 608 to 841 s each on 16 vCPUs (AMD EPYC)."]}